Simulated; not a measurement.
{"formula": "Ca3Y2TaN6", "space_group": "C2/m", "property": "orbital make-up of the electronic states", "method": {"name": "r²SCAN, with Löwdin's projections of the states", "program": "our DFT code", "known_error": "In our tests on 61 crystals, our DFT code and VASP agreed within 0.05 eV on a centre and 1 point on a share nine times in ten, but another choice of orbitals often changes a share by 10 to 60% of itself, and typically moves a centre by 0.1 eV, or by 0.3 for an early metal's d and 0.7 for a metal's p."}, "notes": ["Our DFT code projects the states on free atoms' orbitals, made orthogonal by Löwdin's method, and our own script averages over energy, so counts and shares are approximate.", "A shell's centre is the mean energy of the middle 80% of its filled states, over all its element's atoms, and its marks are the means around their 10% and 90% points. Its count includes its share of the bonds, so a formally empty shell has one too.", "What a shell has below the lowest energy that is counted, as in the 2s bands of N, O and F, is left out, so its count can be short.", "Energies are from the Fermi level, and states are counted down to −12 eV. A shell may have gaps between its marks, so its centre is a mean and needn't be a level. Weight in a distant band can pull a mark far out, and the centre too.", "Densities of states are of both spins, and are converged to about 5%, except beside narrow peaks and in dips. Those at the Fermi level are averaged over about 0.1 eV, so beside a steep edge they take in its tail.", "The rest of the states lies in shells that aren't named, such as most elements' outer s, or in no orbital, as between the atoms. Most metals' empty p shells aren't projected on, so their neighbours' counts and shares take in part of that weight.", "The empty d shell of Ca is projected on for the shares, and not for the counts.", "The d shells of Ca and Y are wide enough to take in part of the neighbours' states, so their weight in the filled states and at the Fermi level can be too high.", "These states are calculated without spin–orbit coupling, which would split Ta 5d."], "caution": "The crystal's structure or ground state is in some doubt; see the notes after the results.", "structure": {"cell": {"a": 5.86, "b": 10.153, "c": 5.937, "beta": 109.26}, "sites": [["Ca", "2a", 0, 0, 0], ["Ca", "4g", 0, 0.3359, 0], ["Y", "4h", 0, 0.1667, 0.5], ["Ta", "2d", 0, 0.5, 0.5], ["N", "4i", 0.2688, 0, 0.7168], ["N", "8j", 0.2253, 0.348, 0.7203]], "relaxed_in": "r²SCAN", "starting_structure": "a calculated one from the Alexandria database"}, "values": {"filled_shells": {"Y 4d": {"electrons_per_atom": 1.4, "centre_eV": -1.87, "lower_mark_eV": -3.3, "upper_mark_eV": -0.7}, "Ta 5d": {"electrons_per_atom": 2.7, "centre_eV": -2.63, "lower_mark_eV": -3.3, "upper_mark_eV": -1.7}, "N 2p": {"electrons_per_atom": 4.4, "centre_eV": -1.54, "lower_mark_eV": -3.1, "upper_mark_eV": -0.3}}, "states_at_the_fermi_level_per_eV_per_atom": 0.56, "mean_states_per_eV_per_atom_in_ranges_from_the_fermi_level": {"−1.5 to 0 eV": 0.92, "−0.3 to 0 eV": 0.9, "0 to 0.3 eV": 0.26, "0 to 1.5 eV": 0.056}, "shares_at_the_fermi_level_percent": {"N 2p": 86, "Ca 3d": 7, "Y 4d": 3, "Ta 5d": 1, "the rest": 3}, "states_at_the_fermi_level_per_eV_per_atom_of_its_element": {"Ca 3d": 0.15, "Y 4d": 0.096, "Ta 5d": 0.041, "N 2p": 0.97}}, "ground_state": {"method": "r²SCAN", "program": "our DFT code", "energy_above_hull_meV_per_atom": 76, "magnetic_order": "ferromagnetic", "kind_of_order_is_decided_in_this_method": false}, "notes_on_the_results": {"notes": ["Within 1.5 eV of the Fermi level the density of states, per eV and atom and averaged over about 0.1 eV, is highest (1.19) at −1.15 eV. It stays above half of that from −1.43 to −0.03 eV. Within 1.5 eV of the Fermi level it is lowest (0.000) at +1.15 eV.", "The remaining notes are on the crystal's structure and ground state.", "The magnetic order is undecided, since no order with opposed spins was tried. DFT often gives a metal weak moments that the real one lacks, so this one's may not be real.", "The ground state's Fermi level lies about 0.5 eV below a gap of about 1.3 eV, with 1 hole between them for every 12 atoms."]}, "run_times": {"this_property": ["Our DFT code, r²SCAN single point with density of states, 4 runs (12 atoms, 2,352-point k-mesh for the density of states, spin-polarised): from 2.0 min (7×7×7 k-mesh) to 3.1 min (1,210 k-points) on 16 vCPUs, summing to 10 min.", "Of these, the runs added for the analysis of the shells (methods run: r²SCAN) used 73 vCPU-minutes.", "Of these, the runs added for the analysis of the Fermi level (methods run: r²SCAN) used 91 vCPU-minutes.", "A calculation may also rest on runs that weren't added for it."]}}